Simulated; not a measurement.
{"formula": "LaCrS3", "space_group": "Pnma", "property": "surface energy and band edges", "of": {"face": "(1 0 1)", "termination": "S, with La at 0.64 Å beneath it as cut"}, "method": {"name": "r²SCAN on a slab", "program": "dft", "known_error": "Magnets with a gap are untested, and on ten faces of other crystals ionisation energies were on average 0.8 eV too low in r²SCAN and 0.4 eV off in HSE06, and up to 1.7 and 1.1 too low."}, "notes": ["Those differ slightly, which adds to the error of any difference between the runs, and can by itself fail a check.", "The slab was started in the crystal's magnetic order, and no other was tried at the face.", "The moments are sizes, for each element's outermost atoms, however deep those lie. Each is within a sphere whose radius is about 0.4 of its atom's shortest bond, so a change in that bond at the face changes the value by that alone.", "The cut isn't flat, but goes round some atoms.", "The cut breaks 20.4 La–S (2.98 to 3.21 Å) bonds per nm², for the two new faces together.", "The slab's atoms weren't shaken in DFT, so any distortion that orders the orbitals at the face may have been missed. In our tests with a U on six faces whose ions have a choice of orbitals, shaking lowered two surface energies, by 12 and 23%.", "The slab is bare and stoichiometric. A learned potential (PET-OMat) chose its cut and starting positions, from which r²SCAN relaxed it, with its middle held. A reconstruction may have been missed.", "The remaining notes are on the crystal's structure and ground state.", "r²SCAN can choose the wrong magnetic order, or give one to a crystal that really has none."], "caution": "Some of these results are doubtful; see the notes after them.", "values": {"surface_energy_J_per_m2": 0.83, "ionisation_energy_eV": 5.35, "electron_affinity_eV": 4.66, "gap_at_face_eV": 0.68, "tensile_surface_stress_averaged_over_directions_N_per_m": 1.0, "outer_atoms_move_out_from_slab_middle_A": {"S": 0.02}, "moment_within_spheres_of_topmost_atoms_μB": {"Cr": 2.74}, "their_moment_within_spheres_in_the_crystal_μB": {"Cr": 2.73}}, "structure": {"cell": {"a": 7.837, "b": 3.817, "c": 13.259}, "sites": [["La", "4c", 0.088, 0.25, 0.1706], ["Cr", "4c", 0.3454, 0.25, 0.9475], ["S", "4c", 0.1981, 0.25, 0.7896], ["S", "4c", 0.3337, 0.25, 0.5043], ["S", "4c", 0.4833, 0.25, 0.1076]], "relaxed_in": "r²SCAN", "starting_structure": "a calculated one from the Materials Project", "slab": {"atoms": 60, "thickness_A": 20.2, "surface_cell": {"a": 3.82, "b": 15.4, "gamma": 90.0}}}, "ground_state": {"method": "r²SCAN", "program": "dft", "energy_above_hull_meV_per_atom": 0, "magnetic_order": "antiferromagnetic"}, "notes_on_the_results": {"notes": ["A calculation of the band edges in HSE06 failed.", "The surface stress isn't converged with thickness: a thinner slab gives 0.8 N/m.", "The remaining notes are on the crystal's structure and ground state.", "Without a U, the gap in r²SCAN of a compound with moments on an open d shell can be several times too narrow."]}, "run_times": {"this_property": ["The learned potential PET-OMat, first guess at the structure, which DFT may not use (20 atoms): 10 s on 4 vCPUs (AMD EPYC).", "The learned potential PET-OMat, screening and relaxations of candidate slabs, 4 runs: from 40 s (at most 96 atoms, 1 face) to 5.1 min (at most 96 atoms, 13 faces) on 16 vCPUs, summing to 11 min.", "r²SCAN relaxation in a fixed cell, 6 runs (spin-polarised, cell with vacuum): from 34 s (20 atoms, 18 k-points, 5 steps) to 3.4 min (60 atoms, 12 k-points, 4 steps) on 16 vCPUs (AMD EPYC), summing to 12 min.", "r²SCAN single point, 12 runs (spin-polarised): from 15 s (20 atoms, 15 k-points, cell with vacuum) to 2.3 min (60 atoms, 24 k-points, cell with vacuum) on 16 vCPUs (AMD EPYC), summing to 12 min.", "r²SCAN single point with band energies, 4 runs (spin-polarised): from 28 s (20 atoms, 64 k-points, bands at 1 k-point) to 4.5 min (60 atoms, 24 k-points, bands at 21 k-points, cell with vacuum) on 16 vCPUs (AMD EPYC), summing to 11 min.", "r²SCAN single point with band energies (20 atoms, 24 k-points, bands at 1 k-point, spin-polarised): 34 s on 4 vCPUs (AMD EPYC).", "HSE06 single point with band energies (20 atoms, 24 k-points, bands at 1 k-point, spin-polarised): 83 s on 16 vCPUs (AMD EPYC).", "PBEsol+U single point, 6 runs (20 atoms, 8 k-points, spin-polarised): 13 to 16 s each on 4 vCPUs (AMD EPYC), summing to 86 s.", "PBEsol+U search for the lowest filling of the orbitals (20 atoms, 8 k-points, spin-polarised, light settings): 53 s on 4 vCPUs (AMD EPYC).", "HSE06 single point with band energies (20 atoms, 24 k-points, bands at 1 k-point, spin-polarised): 8.9 min on 16 vCPUs (AMD EPYC).", "HSE06 single point, unfinished (40 atoms, 10 k-points, spin-polarised, cell with vacuum): 5.0 h on 16 vCPUs (AMD EPYC).", "HSE06 single point, 2 runs (spin-polarised, cell with vacuum): 18 min (20 atoms, 15 k-points) and 2.9 h (40 atoms, 10 k-points) on 16 vCPUs (AMD EPYC).", "Together these used 147 vCPU-hours.", "These runs were for 3 cuts of its faces together."]}}